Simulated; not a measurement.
{"formula": "Sr2Pd2Cu15", "space_group": "R-3m", "property": "plasma frequency and Fermi velocity", "method": {"name": "r²SCAN", "program": "The DFT code and BoltzTraP2 26.3.1", "known_error": "In our tests on 28 metals, its plasma frequencies missed the measured ones by 13% in the median and were mostly too high, most of all in the magnets Fe and FeSn, at 1.7 and 2.6 times the measured."}, "notes": ["BoltzTraP2 interpolated the bands from 4925 irreducible k-points. The sums over the Fermi surface are at 300 K, without spin–orbit coupling. The plasma frequency is Drude's, unscreened. All electrons are taken to have one mean free path λ, which isn't calculated. Correlations that make electrons heavier are left out."], "structure": {"cell": {"a": 8.713, "c": 12.443}, "sites": [["Sr", "6c", 0, 0, 0.3429], ["Pd", "6c", 0, 0, 0.1042], ["Cu", "9d", 0.5, 0, 0.5], ["Cu", "18f", 0.2888, 0, 0], ["Cu", "18h", 0.1648, 0.8352, 0.1778]], "relaxed_in": "r²SCAN", "starting_structure": "a calculated one from the Alexandria database"}, "values": {"plasma_frequency_eV": 4.91, "rms_fermi_velocity_1e5_m_per_s": 6.54, "resistivity_times_mean_free_path_1e-16_ohm_m2": 14.0, "lowest_plasma_frequency_eV": 4.59, "highest_plasma_frequency_eV": 5.48, "resistivity_times_mean_free_path_along_best_axis_1e-16_ohm_m2": 11.7, "resistivity_times_mean_free_path_along_worst_axis_1e-16_ohm_m2": 15.6}, "ground_state": {"method": "r²SCAN", "program": "dft", "energy_above_hull_meV_per_atom": 44, "magnetic_order": "none"}, "notes_on_the_results": {"notes": ["The plasma frequency is 4.59 eV in the ab plane and 5.48 along c, with a root mean square of 4.91. On their own k-mesh, these sums have 0.31 states per eV and atom at the Fermi level.", "The resistivity times λ is 15.6 × 10⁻¹⁶ Ω m² in the ab plane and 11.7 along c, with a harmonic mean of 14.0."]}, "run_times": {"this_property": ["r²SCAN single point with band energies, 25 runs (19 atoms, 175 k-points): from 34 s (bands at 44 k-points) to 2.1 min (bands at 448 k-points) on 16 vCPUs (Intel Xeon), summing to 36 min.", "BoltzTraP2, band interpolation and Boltzmann transport, 5 runs (19 atoms): from 3 s (6 bands, 44 irreducible k-points) to 19 s (7 bands, 1,782 irreducible k-points) on 4 vCPUs (AMD EPYC), summing to 44 s.", "BoltzTraP2, band interpolation and Boltzmann transport (19 atoms, 7 bands, 4,925 irreducible k-points): 88 s on 32 vCPUs (AMD EPYC).", "Together these used 11 vCPU-hours."]}}